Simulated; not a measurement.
{"formula": "C11H8Cl2N2OZn", "space_group": "C2/c", "property": "effective masses", "method": {"name": "r²SCAN+rVV10 without spin–orbit coupling or phonons, as the bare bands' conductivity masses, averaged over each edge's carriers at 300 K", "program": "The DFT code and BoltzTraP2 26.3.1"}, "notes": ["A carrier's mass is the harmonic mean over directions.", "The distance to the next band is the least at one k-point, among the states within 0.1 eV of the edge.", "A density-of-states mass gives the effective density of states at 300 K, and can lie under the conductivity mass where a band isn't parabolic.", "The remaining notes are on the crystal's structure and ground state.", "The gap in r²SCAN+rVV10 is typically 20 to 30% too narrow, by our tests."], "caution": "Some of these results are doubtful; see the notes after them.", "structure": {"cell": {"a": 9.552, "b": 15.36, "c": 7.836, "beta": 92.56}, "sites": [["N", "8f", 0.1002, 0.2081, 0.1022], ["H", "8f", 0.067, 0.2016, 0.5738], ["H", "8f", 0.1172, 0.4222, 0.8694], ["H", "8f", 0.2288, 0.2955, 0.7283], ["H", "8f", 0.2524, 0.0069, 0.884], ["Zn", "4e", 0, 0.296, 0.25], ["C", "4e", 0, 0.9473, 0.25], ["C", "8f", 0.0332, 0.1729, 0.965], ["C", "8f", 0.0849, 0.1002, 0.8836], ["C", "8f", 0.212, 0.0645, 0.9442], ["C", "8f", 0.2227, 0.1741, 0.159], ["C", "8f", 0.2169, 0.3969, 0.9182], ["O", "4e", 0, 0.0266, 0.25], ["Cl", "8f", 0.1498, 0.3658, 0.4244]], "relaxed_in": "r²SCAN+rVV10", "starting_structure": "a measured one from the Crystallography Open Database"}, "values": {"electron_mass_mₑ": 6.1, "electron_masses_by_direction_mₑ": {"at 21° from the normal to the ab plane": 3.7, "at 17° from [10−1]": 8.9, "along b": 9.1}, "electron_density_of_states_mass_mₑ": 4.8, "effective_density_of_conduction_states_at_300_K_per_cm3": 2.7e+20, "conduction_bottom_at": "Γ", "distance_to_the_next_conduction_band_eV": 0.01, "hole_mass_mₑ": 4.4, "hole_masses_by_direction_mₑ": {"at 4° from c": 2.5, "along b": 4.9, "at 4° from the normal to the bc plane": 13}, "hole_density_of_states_mass_mₑ": 4.0, "effective_density_of_valence_states_at_300_K_per_cm3": 2e+20, "valence_top_at": "Γ", "distance_to_the_next_valence_band_eV": 0.09}, "ground_state": {"method": "r²SCAN+rVV10", "program": "dft", "energy_above_hull_meV_per_atom": 247, "magnetic_order": "none"}, "notes_on_the_results": {"notes": ["The remaining notes are on the crystal's structure and ground state.", "Its volume ends 6% smaller than in the measured structure from which it began. The calculation leaves out thermal and zero-point expansion."], "on_the_method": {"known_error": "We have no test on bands as narrow as its electrons' and holes', whose masses depend strongly on the functional, and whose real carriers often hop as small polarons."}}, "run_times": {"this_property": ["r²SCAN+rVV10 single point with band energies, 5 runs (50 atoms, 3×3×3 k-mesh): from 16 s (bands at 32 k-points) to 52 s (bands at 320 k-points) on 16 vCPUs (AMD EPYC), summing to 3.1 min.", "BoltzTraP2, band interpolation and Boltzmann transport (50 atoms, 7 bands, 291 irreducible k-points): 3 s on 4 vCPUs (Intel Xeon).", "Together these used 49 vCPU-minutes."]}}